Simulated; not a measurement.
{"formula": "AsF3", "space_group": "Pna2_1", "property": "orbital make-up of the electronic states", "method": {"name": "r²SCAN+rVV10, with Löwdin's projections of the states", "program": "our DFT code", "known_error": "In our tests on 61 crystals, our DFT code and VASP agreed within 0.05 eV on a centre and 1 point on a share nine times in ten, but another choice of orbitals often changes a share by 10 to 60% of itself, and typically moves a centre by 0.1 eV, or by 0.3 for an early metal's d and 0.7 for a metal's p."}, "notes": ["Our DFT code projects the states on free atoms' orbitals, made orthogonal by Löwdin's method, and our own script averages over energy, so counts and shares are approximate.", "A shell's centre is the mean energy of the middle 80% of its filled states, over all its element's atoms, and its marks are the means around their 10% and 90% points. Its count includes its share of the bonds, so a formally empty shell has one too.", "What a shell has below the lowest energy that is counted, as in the 2s bands of N, O and F, is left out, so its count can be short.", "Energies are from the valence-band top, and states are counted down to −12 eV, or −17 for As 4s. A shell may have gaps between its marks, so its centre is a mean and needn't be a level. Weight in a distant band can pull a mark far out, and the centre too.", "The shares of the highest filled and the lowest empty state are means over any states that are degenerate with them. Those within 0.3 eV can differ, since a flatter band nearby can outweigh that state.", "The rest of the states lies in shells that aren't named, such as most elements' outer s, or in no orbital, as between the atoms.", "The remaining notes are on the crystal's structure and ground state.", "In a crystal of molecules, the gap in r²SCAN+rVV10 was typically 35 to 45% narrower than by G₀W₀ in our tests."], "values": {"filled_shells": {"As 4s": {"electrons_per_atom": 1.6, "centre_eV": -5.92, "lower_mark_eV": -9.5, "upper_mark_eV": -0.5}, "As 4p": {"electrons_per_atom": 1.3, "centre_eV": -3.8, "lower_mark_eV": -5.5, "upper_mark_eV": -0.6}, "F 2p": {"electrons_per_atom": 5.5, "centre_eV": -3.39, "lower_mark_eV": -6.1, "upper_mark_eV": -1.9}}, "shares_within_0.3_eV_of_the_valence_band_top_percent": {"F 2p": 49, "As 4s": 30, "As 4p": 19, "the rest": 2}, "shares_within_0.3_eV_of_the_conduction_band_bottom_percent": {"As 4p": 75, "F 2p": 14, "the rest": 11}, "shares_of_the_highest_filled_state_percent": {"F 2p": 47, "As 4s": 31, "As 4p": 20, "the rest": 2}, "shares_of_the_lowest_empty_state_percent": {"As 4p": 76, "F 2p": 13, "the rest": 11}}, "structure": {"cell": {"a": 6.732, "b": 5.005, "c": 7.13}, "sites": [["As", "4a", 0.2067, 0.0428, 0], ["F", "4a", 0.0605, 0.4093, 0.4472], ["F", "4a", 0.1882, 0.8223, 0.6103], ["F", "4a", 0.1881, 0.8727, 0.2136]], "relaxed_in": "r²SCAN+rVV10", "starting_structure": "a calculated one from the Materials Project"}, "ground_state": {"method": "r²SCAN+rVV10", "program": "our DFT code", "energy_above_hull_meV_per_atom": 0, "magnetic_order": "none"}, "run_times": {"this_property": ["Our DFT code, r²SCAN+rVV10 single point with density of states (16 atoms, 80 k-points, 792-point k-mesh for the density of states): 36 s on 16 vCPUs (AMD EPYC)."]}}